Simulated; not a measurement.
{"formula": "YAl3N4", "space_group": "Cm", "property": "point defect", "of": {"defect": "C on N's site", "site": ["N", "2a", 0.5733, 0, 0.2668]}, "method": {"name": "r²SCAN supercell at one k-point, searched from several starting structures in PBEsol, corrected for its size, and set against HSE06's band edges, with the energies of the states that are stable or nearly so from a larger supercell of 144 atoms", "program": "VASP 6.6.1, with our DFT code for the band edges and the permittivity, and pydefect 0.10.1 for the correction", "known_error": "Twenty-four acceptors' levels were 0.26 eV from measured ones on average, and mostly too deep; formation energies were 0.5 eV off for Schottky and Frenkel pairs, nearly all in halides, and a like calculation of neutral oxygen vacancies was 0.8 eV off; those tests had no larger supercell, with which 21 acceptors' error fell from 0.22 to 0.16 eV."}, "notes": ["The remaining notes are on the crystal's structure and ground state.", "The gap in r²SCAN is typically 20 to 30% too narrow, by our tests."], "caution": "Some of these results are doubtful; see the notes after them.", "structure": {"cell": {"a": 11.845, "b": 3.27, "c": 5.734, "beta": 118.32}, "sites": [["Y", "2a", 0, 0, 0], ["Al", "2a", 0.236, 0, 0.8851], ["Al", "2a", 0.4981, 0, 0.4855], ["Al", "2a", 0.7509, 0, 0.4139], ["N", "2a", 0.0531, 0, 0.6809], ["N", "2a", 0.3038, 0, 0.2897], ["N", "2a", 0.5733, 0, 0.2668], ["N", "2a", 0.7878, 0, 0.784]], "relaxed_in": "r²SCAN", "starting_structure": "an ordered model of a disordered alloy, made by putting other elements into a structure from the Materials Project or the Crystallography Open Database and relaxing it with the learned potential PET-OMat"}, "values": {"host_band_gap_eV": 3.71, "stable_charges": null, "transition_levels": [{"charges": "+3/+2", "above_valence_band_eV": 1.2, "below_conduction_band_eV": 2.51}, {"charges": "+2/+1", "above_valence_band_eV": null, "below_conduction_band_eV": null}, {"charges": "+1/0", "above_valence_band_eV": null, "below_conduction_band_eV": null}, {"charges": "0/-1", "above_valence_band_eV": 2.26, "below_conduction_band_eV": 1.45}], "formation_energy_with_fermi_level_at_valence_band_top_eV": {"+3": -2.7, "+2": -1.5, "+1": null, "0": 1.92, "-1": 4.18}, "formation_energy_with_fermi_level_in_mid_gap_eV": null, "growth_for_these_energies": {"favours_the_defect": "most", "chemical_potentials_from_elements_at_0_K_eV": {"C": 0.0, "N": -2.67}, "in_equilibrium_with": ["the phases into which the crystal would decompose, in its place", "elemental C", "solid YAl₃C₃ from the Materials Project"]}, "unpaired_electrons": {"+3": 0, "+2": 1, "+1": 0, "0": 1, "-1": 0}, "capture_of_a_carrier": {"charge_before": -1, "captures": "hole", "zero_phonon_line_eV": 2.26, "relaxation_energy_eV": 0.56, "mean_phonon_energy_meV": 67, "huang_rhys_factor": 8.4, "classical_barrier_to_nonradiative_capture_eV": 1.28, "emission_peak_if_radiative_eV": 1.7, "emission_width_at_300_K_eV": 0.49}}, "ground_state": {"method": "r²SCAN", "program": "our DFT code", "energy_above_hull_meV_per_atom": 276, "magnetic_order": "none"}, "notes_on_the_results": {"notes": ["Charges from +3 to −1 were calculated, in a supercell of 72 atoms whose images lie 9.8 Å apart. There, at one mean-value k-point, away from Γ, VASP relaxed 94 defect structures with PBEsol, and then, with r²SCAN, the best at each charge that the defect held. A relaxation stops, often at its first step in the second functional, once it is predicted to gain under 4 meV more in the first or 8 meV in the second, and that gain is counted. One that runs out of steps may have up to 50 meV left. The size correction (after Kumagai and Oba) uses a static permittivity of 9.6 to 11.5 by axis. Each of three sites of N had its own search through the charges. The numbers here are for the site N3, on which the defect costs least in r²SCAN, to within 0.05 eV, at a charge of +2. Of the four sites that N has, only three were calculated.", "Aligned by the mean electrostatic potential, HSE06's valence-band top lies 0.68 eV below r²SCAN's, and its conduction-band bottom 0.03 eV above r²SCAN's, whose gap is 3.00 eV with the supercell's settings. Unless it is said below, a deep level stays put while those edges move, so its depth changes by that edge's shift.", "With r²SCAN, VASP also relaxed the states that are stable or nearly so in a larger supercell, of 144 atoms whose images lie 12.4 Å apart, and corrected them likewise. That changed their energies by −0.19 eV at +3, −0.09 eV at +2, −0.04 eV at +1, 0.00 eV at 0, +0.01 eV at 0 with the hole trapped and −0.02 eV at −1. The results include those changes, while the structures, the relaxation that follows a capture and any other state's energy are the first cell's. Counting from the valence-band top, the first cell alone gave (+3/+2) at 1.09 eV; (+2/0) at 1.66 eV; (0/−1) at 2.28 eV. Not all of that is settled. A still larger cell might move (+3/+2) by up to as much again, either way.", "At a charge of −1, it has 2 Al at 1.89 Å and 2 Y at 2.11 Å, where N had 2 Al at 1.85 Å and 2 Y at 2.12 Å. At a charge of 0, with one unpaired electron and 69% of the atoms' spin on one C and one Y, it has 2 Al at 1.94 Å and 2 Y at 2.17 Å, where N had 2 Al at 1.85 Å and 2 Y at 2.12 Å. At a charge of +2, with one unpaired electron and 57% of the atoms' spin on one C, it has 1 N at 1.45 Å and 2 Al at 1.97 to 2.04 Å, where N had 2 Al at 1.85 Å and 2 Y at 2.12 Å, and lies 0.9 Å off the site. At a charge of +3, it has 1 N at 1.21 Å, where N had 2 Al at 1.85 Å and 2 Y at 2.12 Å, and lies 2.3 Å off the site, and one Al atom has moved 1.0 Å off its site.", "These energies put the crystal 276 meV per atom above its competing phases of other formulas, so it is taken as level with them, which narrows the chemical potentials' range or fixes them.", "At a charge of −1 the defect can capture a hole from the valence-band top, which frees 2.26 eV. The atoms then move, by 1.6 amu^½ Å in mass-weighted distance, and give 0.56 eV to phonons, so the emission peaks at 1.70 eV. Of that relaxation, 0.21 eV is the correction for the cell's size, mostly for the ions' polarisation beyond it. The motion and its forces are only those within the cell. By the forces that set off that motion, the phonons' mean energy is 67 meV, and so the Huang–Rhys factor is 8.4. That makes the band 0.46 eV wide at half its height in the cold, and 0.49 eV at 300 K. The two states' parabolas cross 1.3 eV up, which is the classical barrier to capture without light. Any error in HSE06's gap passes into these energies. Stiff modes rule the phonons' mean energy, so the Huang–Rhys factor is a lower bound. The hole is taken from its band's edge, though by this method it first traps itself in this crystal, by perhaps 0.18 eV, which would lower the zero-phonon line by as much. In our tests in GaN, this method's emission peaks were 0.15 to 0.9 eV too low.", "The levels on the other sites are only for information, and are from r²SCAN's energies in the first supercell, counted from HSE06's valence-band top. On N2 it costs 1.23 eV less in mid-gap, and has (+3/+2) at 0.98 eV; (+2/0) at 1.15 eV; (0/−1) at 1.28 eV. On N1 it costs 0.66 eV less in mid-gap, and has (+3/+1) at 0.78 eV; (+1/0) at 0.89 eV; (0/−1) at 2.18 eV.", "The closed shell at a charge of +1 came out unstable beside a stable open one, from whose structure it wasn't started. So a lower form or spin of it may have been missed, and its energy and levels aren't settled. That charge may be the lowest in mid-gap, so the energy there isn't settled.", "These numbers aren't settled, and are only for information. The charges that came out stable are +3, +2, 0 and −1. With the Fermi level at the valence-band top, the formation energy came out at 0.34 eV at a charge of +1. Counted from the valence-band top, the runs put the level (+2/0) at 1.71 eV. In mid-gap the formation energy came out at 1.92 eV.", "N₂ is taken as no richer than at 1000 K and 1 bar, and all else is at 0 K. With the Fermi level less than 0.90 eV above the valence-band top its energy is below zero, so it would form until it had pushed the Fermi level back. No growth is in equilibrium with so unstable a crystal. Its own atoms' chemical potentials are on average 0.28 eV higher than those that are used, and one element's may be several times that, which would shift the formation energies, but not the levels.", "The size correction reaches 1.7 eV in the first supercell, so the energy at a charge of +3 is less sure. Its structure at a charge of +1 isn't described here, and may differ by bonds that are broken or made. At a charge of +3 it has moved so far that it is really an interstitial beside a vacancy. Only the nearest neighbours are listed, so longer bonds may be left out. An element's sites are numbered in the order in which the structure lists them. HSE06 often makes so wide a gap too narrow, by a few tenths of an eV or, in the widest, by over 2 eV, so levels may lie further from one edge or both than is given, and one just inside the true gap may be missed. The edges' error also passes into the formation energies of charged states, and of those with a shallow or localised carrier."]}, "run_times": {"this_property": ["Our DFT code, r²SCAN single point (8 atoms, 96 k-points): 4 s on 4 vCPUs (AMD EPYC).", "Our DFT code, HSE06 single point with band energies (8 atoms, 108 k-points, bands at 3 k-points): 39 s on 16 vCPUs (AMD EPYC).", "Our DFT code, r²SCAN single point with band energies (8 atoms, 225 k-points, bands at 4 k-points): 8 s on 4 vCPUs (AMD EPYC).", "Our DFT code, r²SCAN DFPT Γ-point phonons, permittivity and Born charges with their ground state (8 atoms, 96 k-points, further k-points of its own for the field's response): 10 s on 16 vCPUs (AMD EPYC).", "pydefect, finite-size charge corrections, 118 runs: 2 to 6 s each on 4 vCPUs, summing to 4.6 min.", "Its runs, timed or not, include those on the perfect crystal, and any on an element, but not those behind its hull of competing phases."]}}